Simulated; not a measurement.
{"material": "amorphous SiO₂/largely crystalline HfO₂ with an oxide layer of 75% B and 25% Li", "family": "dipole layers between amorphous silica and largely crystalline hafnia", "design": {"dopant": "Li", "codopant": "B", "share": 75}, "added_cations_1e14_per_cm2": {"B": 5.44, "Li": 1.81}, "method": "Learned potentials made this structure. NEP89 quenched the two films, and PET-MAD relaxed them, and then, with every mass set to 25 u, melted the middle of the stack at 5000 K, held it at 3200 K for 4.5 ps, cooled it to 1400 K in 9 ps and then to 100 K, and relaxed it. r²SCAN at 500 eV (PAW, Γ point, dipole correction) then relaxed it for up to 12 steps, towards 0.12 eV/Å. Atoms tagged 0 stayed where the potentials put them, and those tagged 2 moved as one body. The undoped stacks' and crystalline oxides' values were calculated beforehand in the DFT code, with the same PAW files. A threshold shift is the vacuum step of a blank, which is the same stack with a layer of HfO₂, less this stack's.", "check_against_measurements": "This method missed its check: for six elements, differences between mean shifts were 0.32 V off, where 0.25 was allowed and predicting no change gives 0.44. That supports a large change's direction, and not its size. The other quantities are unchecked. No measured shift was compared for B. No measured shift was compared for Li.", "limits": "There is no silicon channel, gate metal or fixed charge, and the layer was put at the interface by hand. The potentials have no explicit long-range electrostatics. PET-MAD's energies favour large dipoles more than r²SCAN's do, so it probably exaggerates differences between layers. The slab's free faces can set its gap. The melt's height is fixed by an assumed volume for each oxide, which the added thickness mostly repeats.", "note": "This is one small glass. Its step scatters from glass to glass by 0.6 to 1.2 V, depending on the layer, so only the mean of many is a prediction. A state's shares are as the DFT code divides it among the atoms, and another division would give other shares.", "zero_of_the_shifts": "The blank only adds HfO₂ to HfO₂, which should shift nothing, yet its vacuum step lies 0.26 ± 0.05 V from that of the stack with no layer, for an unknown cause. So the zero of these shifts is unsure by about that much, and those from the blank were mostly more negative than the measured ones.", "threshold_shift_of_all_cells_V": {"mean": -0.619, "standard_error": 0.096, "cells": 128, "mean_from_the_stack_with_no_layer": -0.355}, "r2SCAN": {"vacuum_step_hafnia_less_silica_eV": -1.314, "slab_gap_eV": 4.201, "highest_filled_state_shares": {"O": 0.94, "Si": 0.0, "Hf": 0.03, "B": 0.02, "Li": 0.0}, "lowest_empty_state_shares": {"O": 0.39, "Si": 0.0, "Hf": 0.59, "B": 0.01, "Li": 0.02}, "threshold_shift_V": -0.613, "largest_force_left_eV_per_angstrom": 0.095, "dopants": {"B": {"effective_coordination_number": 2.97, "oxygen_bond_angstrom": 1.375, "share_of_its_oxygens_on_Si": 0.25, "share_of_its_oxygens_on_Hf": 0.62}, "Li": {"effective_coordination_number": 3.34, "oxygen_bond_angstrom": 1.992, "share_of_its_oxygens_on_Si": 0.14, "share_of_its_oxygens_on_Hf": 0.86}}, "Si_O_Si_bridges": 45, "oxygens_on_one_Si": 6, "O_O_bonds": 0}, "structure_from_the_learned_potentials": {"cell_angstrom": [10.5, 10.5, 28.0], "elements": "O O O O Si O O Si Si Si O O Si O O O O Si Si O O O O O Si Si O Si O O O O O Si Si Si O Si Si Si Si O O O O O O Si O O O O O O O O O O Si Si Si O O Si O O Si O O O Si O O O O O Hf O O Hf O O O O Hf O O O O O O O Hf O Hf O Hf O O Hf O O Hf Hf Hf Hf O Hf Hf O O Hf O O Hf O O O O O O Hf Hf O Hf O O O O O Hf Hf Hf O O Hf O Hf O O Hf O O O B O O B B B B O O O O Li B O Li O O O", "tags": "101101000001100010010001011001010111111110001101100101011110111010010001211112222122122111112211122211121112211212122121211121121212222212211222111111111111111111", "positions_angstrom": [[1.583, 5.83, 10.631], [8.428, 9.501, 7.266], [1.194, 2.597, 9.451], [10.462, 3.769, 11.518], [6.46, 1.243, 5.79], [7.842, 7.892, 12.305], [7.334, 5.438, 5.507], [0.918, 10.482, 6.304], [5.293, 10.36, 8.034], [8.407, 6.592, 5.965], [3.147, 2.494, 5.873], [8.575, 5.304, 12.26], [6.836, 8.298, 11.091], [2.041, 4.934, 5.843], [6.105, 4.55, 7.756], [6.341, 0.931, 7.382], [4.993, 10.484, 9.6], [0.314, 2.493, 8.116], [7.405, 8.448, 7.962], [1.621, 10.04, 10.243], [0.814, 1.424, 7.026], [8.409, 8.034, 5.134], [5.873, 8.886, 7.573], [4.624, 5.088, 10.047], [0.693, 5.272, 6.71], [5.094, 0.215, 11.208], [5.726, 1.683, 11.615], [3.574, 0.929, 5.918], [9.287, 2.164, 8.51], [5.496, 2.768, 9.397], [3.861, 0.274, 7.394], [3.66, 10.426, 11.882], [2.281, 0.068, 5.406], [0.602, 9.374, 9.14], [2.045, 6.271, 12.113], [9.096, 4.487, 10.989], [5.965, 4.898, 12.403], [0.524, 6.298, 9.462], [9.05, 1.026, 9.662], [7.339, 5.092, 13.287], [2.058, 0.144, 11.733], [7.872, 6.982, 7.457], [10.147, 10.115, 5.355], [5.003, 0.852, 5.12], [6.166, 9.63, 11.668], [0.281, 7.872, 9.62], [0.218, 3.897, 7.375], [6.655, 2.342, 10.436], [1.872, 1.785, 11.756], [9.927, 5.966, 5.94], [1.153, 6.205, 7.938], [5.669, 7.176, 11.049], [7.592, 0.254, 5.129], [1.205, 10.181, 13.016], [3.555, 4.084, 7.883], [7.479, 1.03, 9.924], [3.616, 6.01, 12.268], [7.807, 3.502, 10.632], [0.637, 2.414, 10.977], [6.264, 4.364, 6.125], [4.999, 5.781, 11.448], [9.689, 10.129, 9.275], [9.638, 5.449, 9.768], [4.898, 4.13, 8.797], [9.864, 1.406, 11.011], [6.743, 2.852, 5.675], [3.355, 4.049, 6.258], [1.342, 5.898, 13.632], [0.94, 9.397, 7.508], [4.732, 4.597, 5.569], [8.635, 9.6, 5.657], [7.476, 8.431, 9.605], [4.579, 9.531, 21.065], [8.636, 0.854, 19.219], [4.2, 4.345, 15.726], [5.83, 6.358, 18.367], [4.85, 4.637, 17.621], [7.348, 0.785, 22.825], [2.05, 9.53, 20.859], [0.808, 2.532, 22.447], [7.347, 7.788, 22.836], [8.748, 6.46, 16.97], [7.347, 4.28, 22.831], [4.904, 4.286, 22.873], [0.37, 10.257, 14.811], [4.904, 7.78, 22.876], [4.583, 2.534, 21.06], [8.344, 7.821, 19.228], [3.353, 0.655, 19.255], [7.572, 3.846, 14.272], [1.04, 6.056, 16.754], [0.91, 1.131, 18.632], [6.053, 2.532, 22.454], [9.826, 9.531, 21.068], [4.591, 7.923, 17.7], [0.292, 7.956, 14.623], [9.9, 2.59, 18.612], [4.906, 0.784, 22.876], [7.299, 6.04, 20.876], [6.051, 9.531, 22.457], [5.788, 9.662, 18.186], [1.026, 3.842, 18.509], [7.703, 9.649, 18.708], [0.802, 6.032, 22.45], [2.584, 2.447, 18.674], [1.842, 9.685, 18.554], [8.496, 9.32, 16.852], [3.464, 7.782, 21.344], [6.047, 6.033, 22.457], [0.739, 7.818, 18.598], [6.838, 4.268, 17.284], [8.712, 7.784, 21.358], [1.455, 7.77, 12.451], [7.297, 9.533, 20.872], [7.798, 5.893, 18.535], [4.582, 6.034, 21.057], [10.16, 4.286, 22.878], [8.772, 4.252, 19.26], [2.101, 7.785, 22.823], [9.197, 2.716, 16.833], [9.828, 6.036, 21.064], [1.918, 6.036, 18.589], [7.436, 2.885, 15.979], [4.808, 2.576, 18.122], [3.468, 4.283, 21.342], [3.38, 9.554, 17.248], [3.196, 2.582, 14.556], [2.054, 2.534, 20.859], [3.188, 7.812, 19.228], [2.101, 4.279, 22.816], [4.805, 0.636, 16.929], [3.469, 0.782, 21.342], [8.715, 4.284, 21.356], [10.161, 0.784, 22.876], [9.83, 2.536, 21.064], [0.806, 9.53, 22.449], [7.23, 0.828, 16.612], [8.718, 0.783, 21.354], [2.101, 0.78, 22.813], [0.762, 9.532, 16.675], [10.338, 7.589, 16.746], [2.051, 6.038, 20.863], [10.158, 7.78, 22.88], [7.303, 2.538, 20.87], [7.282, 7.724, 13.57], [3.484, 6.198, 17.293], [5.144, 10.12, 15.294], [8.212, 10.459, 16.107], [5.676, 8.878, 15.101], [2.365, 1.928, 15.427], [4.312, 3.084, 15.218], [6.722, 8.784, 14.202], [1.135, 1.521, 15.133], [5.387, 2.296, 15.535], [3.409, 4.404, 19.167], [5.951, 2.38, 19.576], [0.944, 7.272, 13.648], [5.242, 7.818, 15.826], [2.427, 5.478, 15.483], [2.9, 1.7, 16.708], [7.232, 6.477, 14.126], [8.952, 0.263, 15.009]]}, "structure_after_r2SCAN": {"cell_angstrom": [10.5, 10.5, 28.0], "elements": "O O O O Si O O Si Si Si O O Si O O O O Si Si O O O O O Si Si O Si O O O O O Si Si Si O Si Si Si Si O O O O O O Si O O O O O O O O O O Si Si Si O O Si O O Si O O O Si O O O O O Hf O O Hf O O O O Hf O O O O O O O Hf O Hf O Hf O O Hf O O Hf Hf Hf Hf O Hf Hf O O Hf O O Hf O O O O O O Hf Hf O Hf O O O O O Hf Hf Hf O O Hf O Hf O O Hf O O O B O O B B B B O O O O Li B O Li O O O", "tags": "101101000001100010010001011001010111111110001101100101011110111010010001211112222122122111112211122211121112211212122121211121121212222212211222111111111111111111", "positions_angstrom": [[1.609, 5.812, 10.595], [8.428, 9.501, 7.266], [1.192, 2.625, 9.444], [10.444, 3.794, 11.509], [6.46, 1.243, 5.79], [8.027, 8.015, 12.23], [7.334, 5.438, 5.507], [0.918, 10.482, 6.304], [5.293, 10.36, 8.034], [8.407, 6.592, 5.965], [3.147, 2.494, 5.873], [8.567, 5.44, 12.083], [6.933, 8.341, 11.076], [2.041, 4.934, 5.843], [6.105, 4.55, 7.756], [6.341, 0.931, 7.382], [5.024, 10.484, 9.602], [0.314, 2.493, 8.116], [7.405, 8.448, 7.962], [1.678, 10.081, 10.165], [0.814, 1.424, 7.026], [8.409, 8.034, 5.134], [5.873, 8.886, 7.573], [4.664, 5.112, 10.036], [0.693, 5.272, 6.71], [5.128, 0.219, 11.209], [5.762, 1.684, 11.613], [3.574, 0.929, 5.918], [9.287, 2.164, 8.51], [5.49, 2.765, 9.398], [3.861, 0.274, 7.394], [3.684, 10.444, 11.858], [2.281, 0.068, 5.406], [0.618, 9.379, 9.132], [2.101, 6.343, 12.033], [9.1, 4.504, 10.91], [5.978, 4.924, 12.417], [0.54, 6.307, 9.447], [9.066, 1.03, 9.669], [7.41, 5.183, 13.182], [2.1, 0.188, 11.65], [7.872, 6.982, 7.457], [10.147, 10.115, 5.355], [5.003, 0.852, 5.12], [6.167, 9.608, 11.686], [0.309, 7.88, 9.627], [0.218, 3.897, 7.375], [6.669, 2.341, 10.419], [1.91, 1.826, 11.708], [9.927, 5.966, 5.94], [1.153, 6.205, 7.938], [5.84, 7.152, 11.024], [7.592, 0.254, 5.129], [1.217, 10.2, 12.892], [3.555, 4.084, 7.883], [7.496, 1.026, 9.924], [3.679, 6.153, 12.192], [7.811, 3.511, 10.597], [0.643, 2.448, 10.973], [6.264, 4.364, 6.125], [5.065, 5.819, 11.422], [9.713, 10.138, 9.283], [9.666, 5.43, 9.68], [4.898, 4.13, 8.797], [9.883, 1.426, 11.012], [6.743, 2.852, 5.675], [3.355, 4.049, 6.258], [1.426, 6.002, 13.555], [0.94, 9.397, 7.508], [4.732, 4.597, 5.569], [8.635, 9.6, 5.657], [7.529, 8.494, 9.585], [4.861, 9.602, 20.774], [8.898, 0.908, 18.943], [4.402, 4.378, 15.416], [6.061, 6.414, 18.019], [5.084, 4.681, 17.296], [7.63, 0.856, 22.534], [2.332, 9.6, 20.568], [1.09, 2.602, 22.156], [7.629, 7.858, 22.545], [8.939, 6.498, 16.688], [7.629, 4.351, 22.54], [5.186, 4.356, 22.582], [0.443, 10.376, 14.676], [5.186, 7.85, 22.585], [4.865, 2.604, 20.769], [8.617, 7.893, 18.92], [3.647, 0.722, 18.951], [7.771, 3.933, 14.106], [1.217, 6.158, 16.541], [1.178, 1.202, 18.406], [6.335, 2.603, 22.162], [10.108, 9.602, 20.777], [4.79, 7.956, 17.374], [0.339, 8.066, 14.481], [10.161, 2.65, 18.362], [5.188, 0.855, 22.585], [7.581, 6.111, 20.585], [6.333, 9.602, 22.166], [6.004, 9.626, 17.922], [1.288, 3.914, 18.249], [7.914, 9.717, 18.437], [1.084, 6.103, 22.158], [2.84, 2.525, 18.402], [2.082, 9.756, 18.305], [8.726, 9.392, 16.571], [3.747, 7.853, 21.054], [6.329, 6.104, 22.166], [0.988, 7.894, 18.401], [7.081, 4.263, 17.065], [8.994, 7.854, 21.067], [1.469, 7.836, 12.3], [7.579, 9.604, 20.581], [8.015, 5.943, 18.255], [4.864, 6.105, 20.766], [10.442, 4.356, 22.587], [9.038, 4.322, 18.978], [2.383, 7.856, 22.532], [9.432, 2.728, 16.602], [10.11, 6.106, 20.773], [2.158, 6.094, 18.326], [7.672, 2.886, 15.75], [5.043, 2.636, 17.858], [3.75, 4.354, 21.05], [3.589, 9.606, 16.982], [3.451, 2.56, 14.274], [2.336, 2.605, 20.568], [3.459, 7.849, 18.944], [2.383, 4.35, 22.525], [5.015, 0.684, 16.741], [3.752, 0.853, 21.051], [8.998, 4.355, 21.065], [10.443, 0.854, 22.585], [10.112, 2.606, 20.773], [1.088, 9.6, 22.158], [7.372, 0.855, 16.514], [9.0, 0.854, 21.062], [2.383, 0.851, 22.522], [0.951, 9.634, 16.491], [10.507, 7.68, 16.593], [2.334, 6.109, 20.572], [10.441, 7.851, 22.589], [7.585, 2.609, 20.579], [7.492, 7.827, 13.5], [3.688, 6.228, 16.981], [5.323, 10.241, 15.056], [8.354, 10.551, 15.903], [5.842, 8.998, 14.878], [2.598, 1.964, 15.161], [4.551, 3.105, 14.932], [7.032, 8.915, 14.173], [1.345, 1.587, 14.901], [5.638, 2.357, 15.293], [3.681, 4.481, 18.879], [6.246, 2.522, 19.273], [0.989, 7.369, 13.522], [5.287, 7.9, 15.452], [2.636, 5.592, 15.277], [3.127, 1.769, 16.448], [7.343, 6.572, 14.016], [9.04, 0.508, 14.824]]}, "run_times": ["melt and quench of 2 cells with the learned potential PET-MAD, 64 runs (162 atoms): 2,270 to 5,914 s each on 4 vCPUs (AMD EPYC, Intel Xeon).", "r²SCAN relaxation, 128 runs (162 atoms): 100 to 643 s each on 16 vCPUs (AMD EPYC, Intel Xeon).", "HSE06 single point, 4 runs (162 atoms): 391 to 588 s each on 16 vCPUs (AMD EPYC)."]}